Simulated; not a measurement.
{"formula": "Ba12Pt5In", "space_group": "C2/m", "property": "orbital make-up of the electronic states", "method": {"name": "r²SCAN+rVV10, with Löwdin's projections of the states", "program": "our DFT code", "known_error": "In our tests on 61 crystals, our DFT code and VASP agreed within 0.05 eV on a centre and 1 point on a share nine times in ten, but another choice of orbitals often changes a share by 10 to 60% of itself, and typically moves a centre by 0.1 eV, or by 0.3 for an early metal's d and 0.7 for a metal's p."}, "notes": ["Our DFT code projects the states on free atoms' orbitals, made orthogonal by Löwdin's method, and our own script averages over energy, so counts and shares are approximate.", "A shell's centre is the mean energy of the middle 80% of its filled states, over all its element's atoms, and its marks are the means around their 10% and 90% points. Its count includes its share of the bonds, so a formally empty shell has one too.", "Energies are from the Fermi level, and states are counted down to −12 eV, or −17 for Ba 5p, In 5s and In 5p. A shell may have gaps between its marks, so its centre is a mean and needn't be a level. Weight in a distant band can pull a mark far out, and the centre too.", "Densities of states are of both spins, and are converged to about 5%, except beside narrow peaks and in dips. Those at the Fermi level are averaged over about 0.1 eV, so beside a steep edge they take in its tail.", "The rest of the states lies in shells that aren't named, such as most elements' outer s, or in no orbital, as between the atoms. Most metals' empty p shells aren't projected on, so their neighbours' counts and shares take in part of that weight.", "The empty d shell of Ba is projected on for the shares, and not for the counts.", "The d shell of Ba is wide enough to take in part of the neighbours' states, so its weight at the Fermi level can be too high.", "These states are calculated without spin–orbit coupling, which would split Ba 5p, In 5p and Pt 5d."], "structure": {"cell": {"a": 8.018, "b": 13.862, "c": 15.344, "beta": 100.25}, "sites": [["Ba", "4i", 0.1754, 0, 0.6169], ["Ba", "4i", 0.3725, 0, 0.1127], ["Ba", "8j", 0.1309, 0.1662, 0.8935], ["Ba", "8j", 0.2228, 0.3179, 0.6173], ["Pt", "2a", 0, 0, 0], ["Pt", "4g", 0, 0.3353, 0], ["Pt", "4h", 0, 0.167, 0.5], ["In", "2d", 0, 0.5, 0.5]], "relaxed_in": "r²SCAN+rVV10", "starting_structure": "a calculated one from the Alexandria database"}, "values": {"filled_shells": {"Ba 5p": {"electrons_per_atom": 6.0, "centre_eV": -14.21, "lower_mark_eV": -14.5, "upper_mark_eV": -14.0}, "Pt 5d": {"electrons_per_atom": 9.5, "centre_eV": -2.99, "lower_mark_eV": -3.3, "upper_mark_eV": -2.7}, "In 5s": {"electrons_per_atom": 1.7, "centre_eV": -5.11, "lower_mark_eV": -5.4, "upper_mark_eV": -3.7}, "In 5p": {"electrons_per_atom": 3.1, "centre_eV": -0.79, "lower_mark_eV": -4.2, "upper_mark_eV": -0.1}}, "states_at_the_fermi_level_per_eV_per_atom": 0.57, "mean_states_per_eV_per_atom_in_ranges_from_the_fermi_level": {"−1.5 to 0 eV": 0.54, "−0.3 to 0 eV": 0.64, "0 to 0.3 eV": 0.62, "0 to 1.5 eV": 1.22}, "shares_at_the_fermi_level_percent": {"Ba 5d": 57, "In 5p": 11, "Pt 5d": 2, "the rest": 30}, "states_at_the_fermi_level_per_eV_per_atom_of_its_element": {"Ba 5d": 0.49, "Pt 5d": 0.046, "In 5s": 0.028, "In 5p": 1.09}}, "ground_state": {"method": "r²SCAN+rVV10", "program": "our DFT code", "energy_above_hull_meV_per_atom": 53, "magnetic_order": "none"}, "notes_on_the_results": {"notes": ["Within 1.5 eV of the Fermi level the density of states, per eV and atom and averaged over about 0.1 eV, is highest (1.80) at +1.35 eV. Within 1.5 eV of the Fermi level it is lowest (0.097) at the lower end of that range."]}, "run_times": {"this_property": ["Our DFT code, r²SCAN+rVV10 single point with density of states, 2 runs (18 atoms, 75 k-points, 500-point k-mesh for the density of states): 4.2 to 5.2 min each on 16 vCPUs (Intel Xeon).", "Of these, the runs added for the analysis of the shells (methods run: r²SCAN+rVV10) used 68 vCPU-minutes.", "Of these, the runs added for the analysis of the Fermi level (methods run: r²SCAN+rVV10) used 84 vCPU-minutes.", "A calculation may also rest on runs that weren't added for it."]}}